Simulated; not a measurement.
{"material": "amorphous SiO₂/largely crystalline HfO₂ with an oxide layer of 75% Sr and 25% Lu", "family": "dipole layers between amorphous silica and largely crystalline hafnia", "design": {"dopant": "Sr", "codopant": "Lu", "share": 25}, "added_cations_1e14_per_cm2": {"Lu": 1.81, "Sr": 5.44}, "method": "Learned potentials made this structure. NEP89 quenched the two films, and PET-MAD relaxed them, and then, with every mass set to 25 u, melted the middle of the stack at 5000 K, held it at 3200 K for 4.5 ps, cooled it to 1400 K in 9 ps and then to 100 K, and relaxed it. r²SCAN at 500 eV (PAW, Γ point, dipole correction) then relaxed it for up to 12 steps, towards 0.12 eV/Å. Atoms tagged 0 stayed where the potentials put them, and those tagged 2 moved as one body. The undoped stacks' and crystalline oxides' values were calculated beforehand in the DFT code, with the same PAW files. A threshold shift is the vacuum step of a blank, which is the same stack with a layer of HfO₂, less this stack's.", "check_against_measurements": "This method missed its check: for six elements, differences between mean shifts were 0.32 V off, where 0.25 was allowed and predicting no change gives 0.44. That supports a large change's direction, and not its size. The other quantities are unchecked. No measured shift was compared for Lu. Measured with Sr alone, in other stacks: the most negative of five caps of unknown dose (Kirsch et al., Applied Physics Letters, 2008), whose shifts were 0.25 to 0.6 V in size (Sivasubramani et al., VLSI Symposium 2007).", "limits": "There is no silicon channel, gate metal or fixed charge, and the layer was put at the interface by hand. The potentials have no explicit long-range electrostatics. PET-MAD's energies favour large dipoles more than r²SCAN's do, so it probably exaggerates differences between layers. The slab's free faces can set its gap. The melt's height is fixed by an assumed volume for each oxide, which the added thickness mostly repeats.", "note": "This is one small glass. Its step scatters from glass to glass by 0.6 to 1.2 V, depending on the layer, so only the mean of many is a prediction. A state's shares are as the DFT code divides it among the atoms, and another division would give other shares.", "zero_of_the_shifts": "The blank only adds HfO₂ to HfO₂, which should shift nothing, yet its vacuum step lies 0.26 ± 0.05 V from that of the stack with no layer, for an unknown cause. So the zero of these shifts is unsure by about that much, and those from the blank were mostly more negative than the measured ones.", "threshold_shift_of_all_cells_V": {"mean": -1.041, "standard_error": 0.085, "cells": 128, "mean_from_the_stack_with_no_layer": -0.776}, "r2SCAN": {"vacuum_step_hafnia_less_silica_eV": -0.167, "slab_gap_eV": 3.968, "highest_filled_state_shares": {"O": 0.92, "Si": 0.0, "Hf": 0.05, "Lu": 0.02, "Sr": 0.01}, "lowest_empty_state_shares": {"O": 0.47, "Si": 0.03, "Hf": 0.46, "Lu": 0.0, "Sr": 0.04}, "threshold_shift_V": -0.831, "largest_force_left_eV_per_angstrom": 0.118, "dopants": {"Lu": {"effective_coordination_number": 5.48, "oxygen_bond_angstrom": 2.195, "share_of_its_oxygens_on_Si": 0.33, "share_of_its_oxygens_on_Hf": 0.75}, "Sr": {"effective_coordination_number": 5.17, "oxygen_bond_angstrom": 2.534, "share_of_its_oxygens_on_Si": 0.54, "share_of_its_oxygens_on_Hf": 0.58}}, "Si_O_Si_bridges": 41, "oxygens_on_one_Si": 14, "O_O_bonds": 0}, "structure_from_the_learned_potentials": {"cell_angstrom": [10.5, 10.5, 29.0], "elements": "O O Si Si Si Si O Si O O O Si O O O O O O O O Si Si Si Si O O O O O O O Si O O O O O O Si O Si O O O Si Si Si Si O O Si Si Si O O O Si O O O O O O Si Si Si O O O O O O Hf O O O Hf O Hf O O Hf Hf O Hf O O O O Hf O Hf Hf O O O O O O O O O O O O O O O O Hf O O Hf Hf O Hf O O O O Hf Hf Hf O Hf Hf Hf Hf O O O O O O Hf O O O O Hf Hf O O Hf O Lu O Lu Sr O O Sr Sr O Sr O O Sr Sr O O", "tags": "01000011111001110101001001000010001001101101101111101111101100010011000011211122222122212221112211222121211111121222211212121221121122211211212111111111111111111", "positions_angstrom": [[1.488, 1.186, 6.864], [3.509, 1.36, 9.862], [5.208, 3.607, 6.208], [2.001, 6.512, 8.429], [0.108, 1.765, 7.559], [2.524, 10.424, 6.638], [0.113, 5.894, 11.208], [9.032, 2.437, 12.503], [2.629, 3.382, 11.202], [3.228, 8.237, 13.831], [7.464, 2.872, 12.426], [10.142, 4.735, 7.859], [2.964, 9.984, 8.157], [10.005, 10.09, 9.738], [4.89, 9.6, 10.066], [9.57, 2.099, 13.953], [0.076, 7.246, 5.065], [5.575, 9.885, 18.012], [6.92, 10.474, 6.077], [5.466, 9.604, 12.54], [5.449, 0.636, 6.411], [6.545, 5.991, 6.35], [3.874, 4.474, 11.375], [3.738, 6.014, 6.073], [5.057, 3.62, 7.825], [6.579, 3.68, 9.854], [7.717, 6.801, 5.594], [5.443, 2.107, 5.732], [2.614, 6.814, 5.241], [1.752, 9.341, 5.707], [1.865, 7.246, 9.867], [5.653, 4.68, 8.888], [9.348, 0.839, 7.05], [1.266, 7.563, 7.433], [7.52, 9.407, 10.797], [9.539, 5.99, 7.038], [3.376, 6.123, 7.658], [0.814, 8.425, 11.888], [9.252, 4.974, 10.866], [9.103, 8.836, 6.18], [5.728, 6.81, 16.39], [0.171, 1.956, 9.158], [10.342, 3.314, 7.078], [9.234, 1.158, 11.498], [6.339, 2.828, 11.23], [9.23, 7.217, 5.994], [2.766, 1.738, 11.262], [4.65, 0.364, 17.127], [4.478, 5.17, 9.968], [9.247, 4.608, 9.251], [10.419, 0.977, 10.401], [4.172, 0.146, 9.036], [0.391, 7.433, 10.745], [8.0, 5.504, 11.652], [7.132, 7.478, 15.918], [9.499, 7.731, 9.885], [6.077, 10.112, 11.172], [7.96, 9.428, 8.274], [1.268, 1.033, 11.286], [6.178, 1.234, 10.928], [6.523, 4.466, 5.782], [3.907, 4.44, 5.645], [3.986, 0.092, 5.891], [8.684, 9.138, 9.692], [1.427, 7.761, 5.816], [8.323, 10.082, 6.848], [5.088, 3.556, 11.965], [3.318, 5.604, 12.341], [5.176, 6.732, 5.883], [1.083, 5.178, 8.469], [6.45, 5.825, 8.001], [5.37, 0.556, 8.03], [7.9, 3.032, 20.149], [5.75, 3.057, 20.206], [7.545, 4.244, 22.113], [4.967, 0.632, 15.621], [8.557, 8.463, 16.915], [9.328, 5.127, 20.344], [7.546, 8.024, 23.492], [0.55, 6.778, 21.91], [4.046, 4.249, 22.122], [5.796, 5.36, 22.396], [4.044, 8.027, 23.498], [9.159, 0.212, 20.222], [5.796, 0.116, 22.404], [0.546, 4.248, 22.122], [9.295, 1.478, 23.885], [9.836, 2.626, 19.643], [2.295, 1.483, 23.892], [4.045, 2.779, 23.516], [5.796, 1.48, 23.882], [7.429, 10.356, 19.148], [4.01, 9.541, 19.439], [3.202, 10.188, 17.59], [2.296, 9.176, 23.929], [2.296, 3.928, 23.935], [2.276, 5.291, 20.299], [6.779, 3.471, 16.094], [9.292, 3.924, 23.934], [0.548, 9.502, 22.112], [4.038, 1.53, 21.929], [4.528, 1.81, 17.963], [2.294, 6.733, 23.876], [5.876, 5.705, 20.361], [7.544, 1.526, 21.927], [0.641, 1.262, 17.42], [3.654, 7.702, 19.192], [10.03, 9.175, 15.714], [5.607, 0.068, 20.317], [3.968, 2.314, 19.932], [7.684, 4.349, 18.676], [4.034, 6.778, 21.912], [1.25, 9.694, 16.734], [0.548, 8.026, 23.497], [5.798, 9.172, 23.924], [2.296, 0.122, 22.41], [7.546, 9.498, 22.106], [0.609, 9.508, 18.61], [0.657, 4.517, 17.748], [4.044, 9.503, 22.112], [0.548, 0.829, 19.415], [0.545, 2.779, 23.517], [6.024, 3.649, 17.829], [9.297, 6.728, 23.864], [0.599, 4.241, 19.698], [9.296, 5.359, 22.396], [2.295, 5.366, 22.401], [4.097, 5.874, 19.59], [7.29, 1.888, 18.61], [5.799, 3.925, 23.935], [2.124, 5.169, 15.387], [4.018, 4.158, 18.488], [5.794, 6.731, 23.863], [0.547, 1.53, 21.93], [7.546, 2.777, 23.513], [1.683, 7.62, 16.314], [2.574, 0.276, 20.208], [9.294, 9.169, 23.922], [1.966, 2.665, 19.554], [0.364, 5.998, 16.41], [9.297, 0.116, 22.405], [4.471, 7.823, 16.499], [7.544, 6.772, 21.908], [3.279, 6.87, 15.198], [3.424, 1.193, 12.579], [7.743, 6.364, 19.448], [8.198, 10.39, 17.306], [3.919, 10.291, 14.044], [0.241, 10.14, 13.517], [9.821, 5.412, 14.893], [2.007, 0.094, 15.062], [8.827, 2.057, 16.489], [1.056, 4.683, 13.213], [7.684, 8.376, 18.852], [3.611, 7.873, 11.564], [9.845, 3.619, 11.711], [9.448, 6.807, 17.611], [2.371, 2.97, 16.874], [7.399, 5.09, 14.116], [5.173, 5.894, 15.134], [5.861, 5.936, 17.773]]}, "structure_after_r2SCAN": {"cell_angstrom": [10.5, 10.5, 29.0], "elements": "O O Si Si Si Si O Si O O O Si O O O O O O O O Si Si Si Si O O O O O O O Si O O O O O O Si O Si O O O Si Si Si Si O O Si Si Si O O O Si O O O O O O Si Si Si O O O O O O Hf O O O Hf O Hf O O Hf Hf O Hf O O O O Hf O Hf Hf O O O O O O O O O O O O O O O O Hf O O Hf Hf O Hf O O O O Hf Hf Hf O Hf Hf Hf Hf O O O O O O Hf O O O O Hf Hf O O Hf O Lu O Lu Sr O O Sr Sr O Sr O O Sr Sr O O", "tags": "01000011111001110101001001000010001001101101101111101111101100010011000011211122222122212221112211222121211111121222211212121221121122211211212111111111111111111", "positions_angstrom": [[1.488, 1.186, 6.864], [3.557, 1.411, 9.811], [5.208, 3.607, 6.208], [2.001, 6.512, 8.429], [0.108, 1.765, 7.559], [2.524, 10.424, 6.638], [0.177, 5.963, 11.163], [9.188, 2.553, 12.476], [2.744, 3.371, 11.3], [3.142, 8.503, 13.667], [7.607, 2.932, 12.404], [10.142, 4.735, 7.859], [2.964, 9.984, 8.157], [10.035, 10.148, 9.708], [4.936, 9.656, 10.087], [9.89, 2.39, 13.887], [0.076, 7.246, 5.065], [6.176, 10.521, 17.808], [6.92, 10.474, 6.077], [5.659, 9.585, 12.544], [5.449, 0.636, 6.411], [6.545, 5.991, 6.35], [3.971, 4.494, 11.405], [3.738, 6.014, 6.073], [5.057, 3.62, 7.825], [6.615, 3.7, 9.84], [7.717, 6.801, 5.594], [5.443, 2.107, 5.732], [2.614, 6.814, 5.241], [1.752, 9.341, 5.707], [1.922, 7.278, 9.841], [5.653, 4.68, 8.888], [9.348, 0.839, 7.05], [1.266, 7.563, 7.433], [7.592, 9.438, 10.773], [9.539, 5.99, 7.038], [3.376, 6.123, 7.658], [0.884, 8.5, 11.823], [9.318, 5.045, 10.823], [9.103, 8.836, 6.18], [6.057, 7.515, 16.098], [0.194, 1.986, 9.15], [10.342, 3.314, 7.078], [9.357, 1.219, 11.539], [6.45, 2.874, 11.249], [9.23, 7.217, 5.994], [2.879, 1.726, 11.26], [5.207, 0.983, 16.944], [4.495, 5.164, 9.96], [9.24, 4.644, 9.227], [10.488, 1.007, 10.406], [4.172, 0.146, 9.036], [0.451, 7.496, 10.705], [8.072, 5.603, 11.593], [7.531, 8.047, 15.672], [9.573, 7.774, 9.822], [6.17, 10.158, 11.165], [7.96, 9.428, 8.274], [1.371, 1.055, 11.233], [6.281, 1.276, 10.941], [6.523, 4.466, 5.782], [3.907, 4.44, 5.645], [3.986, 0.092, 5.891], [8.74, 9.169, 9.669], [1.427, 7.761, 5.816], [8.323, 10.082, 6.848], [5.195, 3.593, 11.986], [3.432, 5.672, 12.317], [5.176, 6.732, 5.883], [1.083, 5.178, 8.469], [6.45, 5.825, 8.001], [5.37, 0.556, 8.03], [8.537, 3.79, 19.954], [6.39, 3.724, 19.982], [8.235, 4.942, 21.936], [5.4, 1.211, 15.406], [8.93, 9.027, 16.75], [9.974, 5.77, 20.172], [8.236, 8.723, 23.315], [1.24, 7.476, 21.734], [4.735, 4.948, 21.946], [6.486, 6.058, 22.22], [4.734, 8.726, 23.321], [9.813, 0.831, 20.04], [6.486, 0.814, 22.228], [1.235, 4.947, 21.946], [9.985, 2.177, 23.708], [10.452, 3.277, 19.551], [2.984, 2.182, 23.715], [4.735, 3.478, 23.339], [6.486, 2.179, 23.706], [8.072, 11.057, 18.975], [4.662, 10.203, 19.296], [3.777, 10.824, 17.478], [2.986, 9.874, 23.752], [2.985, 4.626, 23.759], [2.943, 5.938, 20.117], [7.288, 4.045, 15.945], [9.982, 4.622, 23.757], [1.238, 10.201, 21.936], [4.728, 2.228, 21.752], [5.151, 2.43, 17.785], [2.984, 7.431, 23.699], [6.516, 6.401, 20.168], [8.234, 2.224, 21.75], [1.176, 1.751, 17.319], [4.242, 8.388, 19.002], [10.581, 9.488, 15.726], [6.283, 0.752, 20.132], [4.597, 2.964, 19.758], [8.209, 5.109, 18.481], [4.723, 7.477, 21.735], [1.786, 10.136, 16.774], [1.237, 8.724, 23.32], [6.487, 9.87, 23.747], [2.985, 0.82, 22.233], [8.235, 10.197, 21.929], [1.371, 10.08, 18.693], [1.155, 5.09, 17.646], [4.734, 10.201, 21.936], [1.193, 1.454, 19.324], [1.235, 3.477, 23.34], [6.577, 4.288, 17.686], [9.986, 7.427, 23.687], [1.26, 4.86, 19.6], [9.985, 6.058, 22.219], [2.985, 6.064, 22.224], [4.752, 6.56, 19.353], [7.966, 2.578, 18.432], [6.488, 4.624, 23.758], [2.405, 5.572, 15.227], [4.597, 4.75, 18.356], [6.484, 7.43, 23.686], [1.237, 2.229, 21.753], [8.235, 3.475, 23.336], [2.186, 7.994, 16.375], [3.28, 0.996, 20.063], [9.984, 9.867, 23.745], [2.573, 3.291, 19.339], [0.704, 6.5, 16.33], [9.987, 0.814, 22.229], [4.89, 8.647, 15.89], [8.234, 7.47, 21.732], [3.536, 7.238, 15.054], [3.551, 1.03, 12.494], [8.421, 7.079, 19.372], [8.776, 10.986, 17.098], [4.341, 10.382, 14.14], [0.839, 10.248, 13.497], [10.126, 5.772, 14.87], [2.484, 0.435, 15.071], [9.404, 2.678, 16.345], [1.174, 4.827, 13.2], [8.213, 9.057, 18.709], [3.679, 7.952, 11.498], [9.95, 3.71, 11.614], [9.822, 7.374, 17.502], [2.894, 3.511, 16.766], [7.702, 5.564, 14.065], [5.482, 6.428, 14.984], [6.084, 6.708, 17.532]]}, "run_times": ["melt and quench of 2 cells with the learned potential PET-MAD, 64 runs (161 atoms): 2,335 to 5,266 s each on 4 vCPUs (AMD EPYC, Intel Xeon).", "r²SCAN relaxation, 128 runs (161 atoms): 110 to 1,275 s each on 16 vCPUs (AMD EPYC, Intel Xeon).", "HSE06 single point, 4 runs (161 atoms): 382 to 676 s each on 16 vCPUs (AMD EPYC)."]}